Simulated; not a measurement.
{"defect": "S in place of Si", "passivant": "H", "place": "2.5 Å into the Si₀.₇₅Ge₀.₂₅ from interface 1, the upper (001) face of Si₀.₇₅Ge₀.₂₅ under SiO₂", "stack": "HfO₂/SiO₂ on Si₀.₇₅Ge₀.₂₅(001)", "series": ["H beside an impurity on one Si site of Si₀.₇₅Ge₀.₂₅ (at Si77) in a stack of HfO₂/SiO₂ on Si₀.₇₅Ge₀.₂₅(001), by the impurity"], "model": "The clean cell has 289 atoms and is 10.9 × 10.9 Å in the plane. It repeats 16 Å of Si₀.₇₅Ge₀.₂₅, 6 Å of amorphous SiO₂, 10 Å of amorphous HfO₂ and 6 Å of amorphous SiO₂, with no vacuum. The cell is a periodic stack of 16 Å of Si₀.₇₅Ge₀.₂₅(001), at Si's r²SCAN lattice in the plane, and 10 Å of amorphous HfO₂, of about 9.5 g/cm³, with 6 Å of amorphous SiO₂ between them on each side. The alloy is ordered, and its outermost plane on each face is all Si. The channel's two faces have 24 Si–O and 4 Si–H bonds, and 2 Si–Si between their own atoms. The film has just enough oxygen to close every shell. The learned potentials NEP89 and PET-MAD melted the film and cooled it over about 160 ps, with restraints that kept the faces' chosen bonds, the layers and a small dipole, and kept it from crystallising. It was chosen from several such quenches for a clean gap and a weak field in the channel, in r²SCAN, as HfO₂/SiO₂ on Si(001), whose elements were then changed. r²SCAN made and undid 12 defects in it, to let it settle, and relaxed its atoms and its period. A real interface has many local structures, and this is only one model.", "method": "Plane-wave PAW DFT in our DFT code, with waves that fade out about a cutoff of 510 eV and end at 561, the one k-point (¼, ¼, ¼) and 0.01 eV of Gaussian smearing. The meta-GGA r²SCAN and the screened hybrid HSE06 each relaxed all the atoms, at a fixed lattice. The learned potential PET-MAD, which knows no charge, relaxed 46 starts of the bare defect and 78 with the passivant, and proposed their forms. Rough neutral single points, and then the relaxed states' orbitals, suggested which charges could be stable with the Fermi level between about -0.2 and 1.2 eV on HSE06's scale below. No charge past ±4 was tried, nor past ±2 in a cell that differs from the clean one only by an O atom or an added H. r²SCAN relaxed the likeliest forms, and any that were built by rule, with the charge +2, +1 or 0 when bare and +1, 0 or −1 with the passivant. In each charge that the bare defect or the passivated one held, it also relaxed any new form among the lowest two that another learned potential found from those forms and 32 or more distortions. For the bare and the passivated defect that search had two rounds, whose starts and forms are counted together, repeats included. The second had more and other distortions, and handed up to twice as many forms to r²SCAN. Forms in which two of the alloy's own unlike atoms had changed places were dropped, and the lowest were relaxed again with those changed back. HSE06 relaxed the lowest of them, and further starts. Each charge's lowest state was then solved again with a free spin and a search for lower electronic states. A charge counts only if it stays at the defect, and its periodic images are removed by this study's own solution of Komsa and Pasquarello's model for layered dielectrics. The single points are only of the charges that HSE06 holds. So small a cell can't show a shallow level. A layer's band edges are calculated apart, in the same functional on a k-mesh, and lined up by the potential at its inner atoms. They are the bulk material's, and lack a thin layer's confinement, though a monolayer's are those of the lone sheet. A crystal's have r²SCAN's shift from spin–orbit coupling, which nothing else has, and a glass's lie in the tails of its bands. No energy has vibrations or temperature.", "known_errors": "Against 10 measured activation energies of H₂'s reaction with dangling bonds and of the H's loss, with zero-point terms, HSE06 was 0.35 eV off on average (16% of their size). That missed our marks, but beat predicting no change between like cases. The others' mean misses were: HISS 0.36 eV (17%), r²SCAN 0.39 eV (18%). At the Si and Ge of a channel, its barriers counted from H₂ in the gas were on average 0.33 eV too low (21%), and its energies to free an H atom 0.48 eV too high (18%). Some of the measured barriers count from H₂ dissolved in the oxide, which could move that first error by 0.1 eV (6%) either way. Those are all in Si, SiGe, SiC or SiO₂, and no other material's, passivant's or step's energy was checked. r²SCAN's anharmonic X–H stretches were on average 2.6% from 12 measured ones, some of them on free surfaces. That failed our check, as it did no better between like cases than predicting no change. Against 10 measured levels of dangling bonds at Si and SiC under SiO₂, HSE06 was 0.58 eV off on average (28% of the gap). That failed our check, as it did no better between like cases than predicting no change. On Si its +1/0 levels were on average 0.31 eV too low (28%), and its 0/−1 levels 0.13 eV too high (12%). On SiC those of a C adatom over a second-layer C, which may not be the measured centre, were 2.01 eV too high (62%). Against 46 measured levels of main-group defects in bulk crystals, placed in the middle of such stacks' channels, HSE06 gave a value for 43, and was 0.13 eV off on average (7% of the gap). That missed our marks, but beat predicting no change between like cases. Against 24 measured levels of transition metals placed likewise, HSE06 was 0.18 eV off on average (13% of the gap). That passed our check. Against 9 measured levels in insulators, which are less surely assigned, HSE06 gave a value for 7, and was 0.54 eV off on average (8% of the insulator's calculated gap), mostly too low. That missed our marks, but beat predicting no change between like cases. Against 36 measured valence offsets at insulators, HSE06 was 0.73 eV off on average (36% of their size), mostly too low. That missed our marks, but beat predicting no change between like cases. HSE06's isotropic hyperfine couplings were a median of 22% from 9 measured ones. That missed our marks, but beat predicting no change between like cases. This stack's HSE06 barrier for holes from amorphous HfO₂ into amorphous SiO₂, as a mean over its interfaces, is 0.54 eV (53%) under the median of 2 laboratories' measurements. A 4×4 k-mesh moved r²SCAN's formation energies of seven defects by up to 0.03 eV (about 1%) in a stack on Si that is 12 Å wide, and a Si vacancy's by 0.18 eV (about 5%) in one of 11 Å. The search for forms had one round unless the method says two, and it can miss a lower one, above all in a glass. After one round, a harder search put some charge over 0.1 eV lower in r²SCAN in 18 of 70 random defects, by 0.55 eV on average (19% of those formation energies) and up to 1.3. After two, a third round did so in 8 of 50 others, by 0.47 eV on average (23% of those formation energies) and up to 1.0. A state with fewer than two unpaired electrons had our DFT code's light search for lower electronic states, and its standard one lowered none of 180 such states. In 139 defects, VASP's r²SCAN levels on the same structures differed by 0.02 eV on average (0.8% of the first layer's HSE06 gap). In 73 cases drawn at random, a wider search from another seed found a passivated form over 0.1 eV lower in r²SCAN for 21, by up to 3.44 eV (74% of its binding energy). In 69 cases, VASP's r²SCAN binding energy on the same structures differed by 0.03 eV on average (0.5%).", "notes": ["The lone interstitial: In HSE06's charge +1 it brings the new bonds Si39–H290 and Si47–H290. In HSE06's charge −1 it brings the new bond Si52–H290.", "Bare: At a level outside the gap of Si₀.₇₅Ge₀.₂₅, one of the two charges would in time give its carrier to those bands. It stays at the defect here, since this thin cell's gap is wider or its own atoms hold it.", "With the passivant: In HSE06 these atoms have left their sites in the clean stack, by up to 1.8 Å: in charge −1, S290. The energies and levels of such a charge include that rearrangement."], "conventions": "Edges, levels and orbitals count from each functional's own valence edge of Si₀.₇₅Ge₀.₂₅, where that layer comes nearest to the bare defect, though a lone interstitial inside that layer counts from the edge at its own place. A built-in field makes that edge vary with depth, which moves any energy that changes the charge. A binding energy is what it takes to remove the passivant, and a reaction energy is negative where passivation gives energy off. An energy at an edge or at mid-gap has the Fermi level there in Si₀.₇₅Ge₀.₂₅, and each defect in its lowest held charge. Atoms keep their numbers in the clean stack, added ones follow those, and z runs across the layers. Each near atom is at its periodic image nearest the defect, so a bond may cross the cell's edge. An IAO charge is an atom's charge in our DFT code's intrinsic atomic orbitals.", "band_edges_eV": {"HSE06": {"Si₀.₇₅Ge₀.₂₅": {"valence": 0.0, "conduction": 0.91}, "amorphous SiO₂": {"valence": -4.23, "conduction": 3.25}, "amorphous HfO₂": {"valence": -3.46, "conduction": 2.09}}, "HISS": {"Si₀.₇₅Ge₀.₂₅": {"valence": 0.0, "conduction": 1.17}, "amorphous SiO₂": {"valence": -4.74, "conduction": 3.8}, "amorphous HfO₂": {"valence": -3.91, "conduction": 2.44}}, "TASK": {"Si₀.₇₅Ge₀.₂₅": {"valence": 0.0, "conduction": 0.84}, "amorphous SiO₂": {"valence": -4.0, "conduction": 4.5}, "amorphous HfO₂": {"valence": -3.19, "conduction": 2.12}}, "r²SCAN": {"Si₀.₇₅Ge₀.₂₅": {"valence": 0.0, "conduction": 0.57}, "amorphous SiO₂": {"valence": -3.61, "conduction": 2.75}, "amorphous HfO₂": {"valence": -2.93, "conduction": 1.52}}, "G₀W₀ from HSE06, in the bulk crystal, on HSE06's scale, with no like correction to the defect's levels": {"known_error": "G₀W₀'s edges aren't shown to be better than the hybrids'. It has no vertex terms or vibrations, its gap of Si is 1.41 eV, or 26% over the 1.12 measured at room temperature, and a start from r²SCAN made seven crystals' gaps 6 to 15% narrower.", "Si₀.₇₅Ge₀.₂₅": {"valence": -0.55, "conduction": 0.63}}}, "binding_energy_eV": {"against a free H atom": {"with both in charge +1": {"HSE06": 2.83, "HISS": 2.9, "r²SCAN": 2.83}, "with both in charge 0": {"HSE06": 2.71, "HISS": 2.84, "r²SCAN": 2.84}, "at the valence edge": {"HSE06": 2.83, "HISS": 2.9, "r²SCAN": 2.83}, "at mid-gap": {"HSE06": 2.83, "HISS": 2.9, "r²SCAN": 2.83}, "at the conduction edge": {"HSE06": 2.74, "HISS": 2.85, "r²SCAN": 2.84}}, "against interstitial H, as found at one place 6.6 Å into the Si₀.₇₅Ge₀.₂₅": {"at the valence edge, where HSE06 gives that the charge +1": {"HSE06": 1.64, "r²SCAN": 1.74}, "at mid-gap, where HSE06 gives that the charge +1": {"HSE06": 2.09, "r²SCAN": 2.02}, "at the conduction edge, where HSE06 gives that the charge −1": {"HSE06": 1.63, "r²SCAN": 1.76}}}, "reaction_energy_at_mid-gap_eV": {"exchanging atoms with H₂ molecules": {"HSE06": -0.57, "HISS": -0.63, "r²SCAN": -0.5}}, "effect on the gap of Si₀.₇₅Ge₀.₂₅": {"bare, it has a deep level in the gap; with the passivant, it has a deep level in the gap": ["HSE06", "HISS", "TASK", "r²SCAN"]}, "lowest_held_charges_as_the_Fermi_level_rises_through_that_gap": {"bare": {"HSE06": ["+1", "0"], "HISS": ["+1", "0"], "TASK": ["+1", "0"], "r²SCAN": ["+1", "0"]}, "passivated": {"HSE06": ["+1", "0", "−1"], "HISS": ["+1", "0", "−1"], "TASK": ["+1", "0", "−1"], "r²SCAN": ["+1", "0"]}}, "charge_transition_levels_eV": {"bare": {"+2/+1": {"HSE06": -0.07, "HISS": -0.01, "TASK": -0.29}, "+1/0": {"HSE06": 0.6, "HISS": 0.85, "TASK": 0.49, "r²SCAN": 0.42}}, "passivated": {"+1/0": {"HSE06": 0.72, "HISS": 0.91, "TASK": 0.51, "r²SCAN": 0.41}, "0/−1": {"HSE06": 0.88, "HISS": 1.17, "TASK": 0.76, "r²SCAN": 0.67}}}, "agreement_of_the_functionals": {"spread_of_the_binding_energy_at_mid-gap": "0.07 eV, or 2% of HSE06's binding energy", "all_give_the_reaction_with_the_elements_one_sign": true}, "bare_at_mid-gap_in_HSE06": [{"charge": "+1", "net_spin_moment_mu_B": 1, "atoms": [{"atom": "S290", "bonds_angstrom": {"Si82": 2.274, "Si85": 2.295, "Si69": 2.335}, "bond_angles_degrees": [112.3, 115.0, 116.4], "iao_charge": -0.15}, {"atom": "Si66", "bonds_angstrom": {"Si63": 2.307, "Si76": 2.321, "Si58": 2.34}, "bond_angles_degrees": [112.3, 113.8, 115.9], "iao_charge": -0.05, "iao_charge_in_the_clean_stack": 0.01}], "new_bonds_angstrom": {"Si69–S290": 2.34, "Si82–S290": 2.27, "Si85–S290": 2.3}, "largest_move_of_a_host_atom_angstrom": {"within 5 Å": 0.33, "beyond": 0.18}, "hirshfeld_spins": {"Si66": 0.46, "S290": 0.08}, "hyperfine_couplings_MHz": [{"atom": "Si66", "isotope": "Si-29", "isotropic": -239.7, "principal_values": [-366.7, -176.2, -176.1]}, {"atom": "S290", "isotope": "S-33", "isotropic": 106.2, "principal_values": [103.2, 103.3, 112.1]}, {"atom": "Si67", "isotope": "Si-29", "isotropic": -43.7, "principal_values": [-50.6, -41.2, -39.4]}, {"atom": "Si76", "isotope": "Si-29", "isotropic": 13.2, "principal_values": [11.8, 13.4, 14.5]}], "localised_orbitals": [{"eV": 0.77, "spin": "down", "filling": 0.0, "share_on_the_near_atoms": 0.59, "largest_shares": {"Si66": 0.24, "Si69": 0.06, "S290": 0.06, "Si82": 0.04}}], "included_correction_for_periodic_images_eV": -0.07}], "passivated_in_HSE06": [{"charge": "+1", "net_spin_moment_mu_B": 0, "atoms": [{"atom": "S290", "bonds_angstrom": {"Si82": 2.242, "Si85": 2.27, "Si69": 2.335}, "bond_angles_degrees": [116.7, 120.4, 122.8], "iao_charge": -0.2}, {"atom": "H291", "bonds_angstrom": {"Si66": 1.473}, "iao_charge": -0.1}], "new_bonds_angstrom": {"Si66–H291": 1.47, "Si69–S290": 2.34, "Si82–S290": 2.24, "Si85–S290": 2.27}, "largest_move_of_a_host_atom_angstrom": {"within 5 Å": 0.33, "beyond": 0.19}, "included_correction_for_periodic_images_eV": -0.08, "near_atoms_angstrom": {"S290": [0.57, -0.62, 0.57], "H291": [-0.58, 0.61, -0.96], "Si85": [1.46, 1.27, 1.45], "Si82": [-1.28, -1.59, 1.39], "Si69": [1.47, -1.56, -1.37], "Si66": [-1.47, 1.5, -1.72], "Ge74": [-2.62, -2.66, -0.31], "Ge80": [2.67, 2.64, -0.16], "Si90": [-2.92, -0.24, 2.4], "Si76": [-2.68, 2.77, -0.18], "Ge62": [2.67, -0.04, -2.84], "Si78": [2.78, -2.9, 0.03], "Si63": [-0.03, 2.8, -3.0], "Si58": [-2.78, 0.04, -3.02], "Si94": [3.19, 0.15, 2.59], "Si93": [-0.56, -3.4, 2.69], "Si86": [4.18, -1.49, 1.26], "Ge87": [1.41, -4.23, 1.55], "O105": [2.63, -0.64, 3.89]}}, {"charge": "0", "net_spin_moment_mu_B": 1, "atoms": [{"atom": "S290", "bonds_angstrom": {"Si82": 2.174, "Si85": 2.184}, "bond_angles_degrees": [128.3], "iao_charge": -0.32}, {"atom": "H291", "bonds_angstrom": {"Si66": 1.48}, "iao_charge": -0.08}, {"atom": "Si69", "bonds_angstrom": {"Si61": 2.319, "Si78": 2.351, "Ge62": 2.376}, "bond_angles_degrees": [108.4, 114.2, 115.5], "iao_charge": -0.02, "iao_charge_in_the_clean_stack": 0.03}], "new_bonds_angstrom": {"Si66–H291": 1.48, "Si82–S290": 2.17, "Si85–S290": 2.18}, "largest_move_of_a_host_atom_angstrom": {"within 5 Å": 0.32, "beyond": 0.13}, "hirshfeld_spins": {"Si69": 0.43, "S290": 0.09}, "hyperfine_couplings_MHz": [{"atom": "Si69", "isotope": "Si-29", "isotropic": -367.4, "principal_values": [-482.5, -310.4, -309.3]}, {"atom": "S290", "isotope": "S-33", "isotropic": 100.4, "principal_values": [96.0, 97.1, 108.1]}, {"atom": "Si55", "isotope": "Si-29", "isotropic": -42.8, "principal_values": [-51.3, -39.5, -37.6]}, {"atom": "Si54", "isotope": "Si-29", "isotropic": -37.3, "principal_values": [-45.5, -33.8, -32.5]}], "localised_orbitals": [{"eV": 0.3, "spin": "up", "filling": 1.0, "share_on_the_near_atoms": 0.61, "largest_shares": {"Si69": 0.34, "S290": 0.09, "Si61": 0.06}}], "included_correction_for_periodic_images_eV": 0.0}, {"charge": "−1", "net_spin_moment_mu_B": 0, "atoms": [{"atom": "S290", "bonds_angstrom": {"Si82": 2.149, "Si85": 2.155}, "bond_angles_degrees": [133.2], "iao_charge": -0.34}, {"atom": "H291", "bonds_angstrom": {"Si69": 1.481}, "iao_charge": -0.07}], "new_bonds_angstrom": {"Si69–H291": 1.48, "Si82–S290": 2.15, "Si85–S290": 2.15}, "largest_move_of_a_host_atom_angstrom": {"within 5 Å": 0.29, "beyond": 0.17}, "localised_orbitals": [{"eV": 0.33, "spin": "both", "filling": 1.0, "share_on_the_near_atoms": 0.53, "largest_shares": {"Si66": 0.28, "Si76": 0.06, "H291": 0.06, "Si67": 0.04}}], "included_correction_for_periodic_images_eV": -0.07}], "hydrogen's_vibrations_in_r²SCAN": {"charge": "+1", "stretches_with_only_that_bond's_atoms_moving_per_cm": [{"bond": "Si66–H291", "length_angstrom": 1.473, "with_H": {"harmonic": 2276, "anharmonic_fundamental": 2202}, "with_D": {"harmonic": 1638, "anharmonic_fundamental": 1600}}], "harmonic_modes_of_its_H_with_all_other_atoms_held_per_cm": [546, 560, 2244], "their_zero_point_energy_eV": {"H": 0.208, "D": 0.147}}, "higher_forms_with_the_passivant": {"charge +1": {"r²SCAN": [{"eV_higher": 0.29, "net_spin_moment_mu_B": 0, "new_bonds_angstrom": {"Si66–S290": 2.4, "Si69–H291": 1.47, "Si82–S290": 2.3, "Si85–S290": 2.25}}, {"eV_higher": 0.73, "net_spin_moment_mu_B": 0, "new_bonds_angstrom": {"Si69–H291": 1.52, "Si82–S290": 2.15, "Si85–S290": 2.16}}, {"eV_higher": 0.91, "net_spin_moment_mu_B": 0, "new_bonds_angstrom": {"Si66–H291": 1.49, "Si69–Si82": 2.49, "Si82–S290": 2.18, "Si85–S290": 2.33, "Si90–S290": 2.37}, "broken_bonds_angstrom": {"Si82–Si90": 3.47}}]}, "charge 0": {"r²SCAN": [{"eV_higher": 0.15, "net_spin_moment_mu_B": 1, "new_bonds_angstrom": {"Si69–H291": 1.48, "Si82–S290": 2.2, "Si85–S290": 2.18}}, {"eV_higher": 0.25, "net_spin_moment_mu_B": 1, "new_bonds_angstrom": {"Si69–H291": 1.49, "Si82–S290": 2.15, "Si85–S290": 2.16}}, {"eV_higher": 1.76, "net_spin_moment_mu_B": 1, "new_bonds_angstrom": {"Si69–S290": 2.37, "Si85–S290": 2.3, "S290–H291": 1.41}}]}, "charge −1": {"r²SCAN": [{"eV_higher": 0.14, "net_spin_moment_mu_B": 0, "new_bonds_angstrom": {"Si66–H291": 1.48, "Si82–S290": 2.15, "Si85–S290": 2.15}}, {"eV_higher": 0.18, "net_spin_moment_mu_B": 0, "new_bonds_angstrom": {"Si66–H291": 1.48, "Si82–S290": 2.16, "Si85–S290": 2.15}}, {"eV_higher": 0.23, "net_spin_moment_mu_B": 0, "new_bonds_angstrom": {"Si69–H291": 1.48, "Si82–S290": 2.16, "Si85–S290": 2.15}}, {"eV_higher": 1.72, "net_spin_moment_mu_B": 0, "new_bonds_angstrom": {"Si69–S290": 2.44, "Si85–S290": 2.34, "S290–H291": 1.4}}]}}, "run_times": ["r²SCAN relaxation in our DFT code, 45 runs (289 to 290 atoms): 185 to 997 s each on 16 vCPUs (AMD EPYC, Intel Xeon, Intel Xeon 6975P-C).", "search of the defect's forms with the learned potential PET-MAD, 6 runs (289 to 290 atoms): 300 to 615 s each on 16 vCPUs (AMD EPYC, Intel Xeon).", "r²SCAN single point with a search for lower states in our DFT code, 13 runs (289 to 290 atoms): 224 to 892 s each on 32 vCPUs (AMD EPYC, Intel Xeon).", "r²SCAN rough single points on the proposed forms in our DFT code, 16 runs (289 to 290 atoms): 54 to 652 s each on 16 vCPUs (AMD EPYC, Intel Xeon).", "r²SCAN relaxation in our DFT code, 20 runs (289 to 290 atoms): 275 to 733 s each on 32 vCPUs (AMD EPYC, AMD EPYC 9755, Intel Xeon).", "relaxations with a learned potential, and not DFT, 18 runs (289 to 290 atoms): 5 to 14 s each on one shared H100.", "r²SCAN single point with a search for lower states in our DFT code, 5 runs (289 atoms): 40 to 58 s each on one H100.", "r²SCAN relaxation in our DFT code, 10 runs (289 atoms): 19 to 31 s each on one H100.", "HSE06 relaxation in our DFT code, 10 runs (289 to 290 atoms): 458 to 1,733 s each on 32 vCPUs (AMD EPYC, AMD EPYC 9755, Intel Xeon).", "HSE06 single point with a search for lower states in our DFT code, 3 runs (289 to 290 atoms): 76 to 87 s each on one H200.", "HSE06 single point with a search for lower states in our DFT code, 9 runs (289 to 290 atoms): 72 to 86 s each on one H100.", "HSE06 relaxation in our DFT code, 4 runs (289 to 290 atoms): 36 to 54 s each on one H100.", "HISS single point with a search for lower states in our DFT code, 7 runs (289 to 290 atoms): 85 to 118 s each on one H100.", "TASK single point with a search for lower states in our DFT code, 6 runs (289 to 290 atoms): 22 to 37 s each on one H100.", "TASK single point with a search for lower states in our DFT code (289 atoms): 222 s on 32 vCPUs (AMD EPYC).", "r²SCAN displacements of hydrogen in our DFT code (290 atoms): 1,001 s on 16 vCPUs (Intel Xeon).", "HSE06 relaxation in our DFT code, 3 runs (290 atoms): 25 to 29 s each on one H200."]}